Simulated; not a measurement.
{"film": "amorphous In–Ga–Zn oxide (In:Ga:Zn = 4:2:3)", "defect": "one H in an oxygen vacancy", "method": "Plane-wave PAW DFT in VASP 6.6.1, with the potentials In_d, Ga_d_GW, Zn, O and H, at 450 eV, in a periodic amorphous cell of about 72 metal atoms, made self-consistent at the one k-point (¼, ¼, ¼). Each run begins with a rough one in PBEsol, which in a charged cell gives a BRMIX warning, as it starts from neutral atoms. Every run is a single point at a structure that r²SCAN relaxed in our DFT code, in a cell that a learned potential had quenched. A defect's structure is a minimum from a search about one site. It needn't be the lowest there, nor its charge the stable one. The cell has one defect for about 100 O, and a uniform background cancels any charge. Its O are matched to the perfect film's by the least movement, which also names any vacant site, and a distance from the defect is from the nearest of that site and its H. r²SCAN and LAK are meta-GGAs, and HSE06 is a screened hybrid. A shift is a core electron's binding energy, as XPS sees it, less its element's mean in the perfect cell. An initial-state shift has no hole, and is that of the depth of r²SCAN's 1s level, for the metals too. A shift with the hole comes from the cost in total energy of taking an electron from one atom's O 1s, In 3d, Ga 2p or Zn 2p shell and out of the cell, while the valence electrons relax, without spin, and the atoms and the other core electrons are held. That cost less the 1s level's depth is set against its mean over eight O, or two atoms of that metal, drawn at random from the perfect cell, and the difference is added to the initial-state shift. A defect's cell is aligned with the perfect one on the levels of the half of the atoms that lie furthest from the defect. The atoms described are any hydroxyl's O, the nearest metal to any H on metal and, where electrons are trapped, the nearby metal or pair of metals whose spheres gain most s electrons in r²SCAN. Beside an H, those must also match the metals that hold the electrons in our DFT code. If that leaves no O or no metal, the most changed one is added, which is that within 4 Å whose 1s level the defect moves most, up or down. In, Ga and Zn count as bonded to O within 2.65, 2.35 and 2.5 Å, and to H within 2.45, 2.2 and 2.25, and H to O within 1.3.", "film's_making": "The film is modelled by 6 cubic, periodic and stoichiometric cells of 168 atoms, with no surface and no hydrogen of their own. A learned potential cooled each from a melt, at 10 K/ps from 1,900 to 700 K, at no pressure. 2 more of this film's cells were dropped for beginning to crystallise. r²SCAN relaxed the cells to zero pressure, though a cube keeps a shear stress of about 1 GPa, and aged them: it put a vacancy (neutral, and +2) or a proton at each O, or a hydride beside each metal atom, relaxed, undid that and relaxed again, and kept any form that was over 0.04 eV lower with no O–O or metal–metal bond. A wider search can still find lower ones. A sputtered or ALD film isn't made so, and its structure may differ.", "known_errors": "An initial-state shift can have the wrong sign beside a defect: in our first 450 or so defects, r²SCAN's hole added 0.4 to 1.0 eV at a hydroxyl, and took 0.3 to 1.0 eV from a metal with trapped electrons, 0.2 ± 0.1 from a hydride's metal and 0.1 ± 0.2 from an O beside a vacancy. Beside a charged defect that was alone, with no free carriers, the shifts would be roughly 0.2 eV higher for each positive charge and lower for each negative one, which can be 100% of them, and that isn't added. The few drawn atoms leave the zero of the shifts with a hole unsure by about 0.04 eV, or 8% of a shift of 0.5 eV. In five defects' cells, a cutoff of 600 eV or four k-points moved r²SCAN's shifts by at most 0.01 eV, or 2% of their mean size. Between gases, such shifts were within about 5% of those of PySCF with all electrons, though each metal had only two or three gases. No larger cell was tried, and no second code has repeated a film.", "lab_check": "Against hydroxyls' measured O 1s shifts in eight crystalline hydroxides and oxyhydroxides, r²SCAN's were 14% (0.16 eV) off on average, mostly too small, which passes our bar of 25%. LAK's and HSE06's were 12% off. In amorphous InGaZnO₄, ZnGa₂O₄ and ZnAl₂O₄, seven separations of O 1s from a metal's line, less the same in that metal's own oxide, were 92% (0.23 eV) off in r²SCAN, which misses that bar, though the sources themselves scatter by 0.1 to 0.3 eV. The shifts of metal–metal bonds in GaSe and InSe had the right sign and were 33% too small, but are too few for a test. No shift at a vacancy or a hydride was checked.", "series": "XPS shifts: single H atoms in oxygen vacancies in amorphous In–Ga–Zn oxide (In:Ga:Zn = 4:2:3)", "cell": {"name": "cell 6, site 136", "atoms_with_no_defect": "In32 Ga16 Zn24 O96", "side_Å": 13.03, "film's_density_g/cm³": 6.04}, "charge": "+1", "hydrogen_is": "H on metal", "metals_about_the_vacant_site_in_the_perfect_film": "InGaZn", "atoms_within_4_Å_of_the_defect_or_described_below,_by_their_numbers_in_this_cell,_xyz_in_Å": "the vacant site: 0.13 0.01 -0.35; H 167: 0.00 0.00 0.00; Ga 44: -1.58 0.36 -0.18; In 0: 1.55 0.47 1.17; Zn 71: 0.65 -1.46 -2.14; O 106: 1.29 1.50 -2.18; O 115: -2.38 -0.95 -1.14; O 113: -0.09 -2.75 -0.97; O 142: -1.84 2.05 -0.84; O 109: 2.20 -1.53 1.07; O 162: 0.26 1.64 2.41; O 91: -2.52 0.62 1.39; O 140: 2.91 1.55 0.14; In 31: -0.07 3.01 -1.52; Zn 60: 0.95 -2.97 0.83; O 79: 2.54 -1.36 -2.17; In 19: -2.11 -2.79 -0.18; O 94: -0.08 -0.96 -3.80; In 28: 3.37 1.32 -1.92; O 81: -0.87 -3.49 1.44; In 14: -1.78 1.33 3.23; In 13: 0.45 1.19 -4.11", "atoms": [{"line": "O 1s of atom 113", "is": "the most changed O within 4 Å", "neighbours_(and_how_many_O_each_metal_has)": "Zn at 1.89 Å (3 O), Zn at 1.99 Å (4 O), Zn at 2.09 Å (4 O), In at 2.17 Å (5 O)", "from_the_defect_Å": 2.84, "in_the_perfect_film": "Zn at 1.93 Å (4 O), Zn at 1.97 Å (4 O), Zn at 2.06 Å (4 O), In at 2.14 Å (5 O)", "moved_from_there_Å": 0.07, "initial-state_shift_in_r²SCAN_eV": 0.23, "of_which_the_change_from_the_perfect_film_eV": 0.38, "shift_with_the_hole_eV": {"r²SCAN": 0.13, "LAK": 0.09, "HSE06": 0.1}}, {"line": "Ga 2p of atom 44", "is": "the nearest metal to an H on metal", "neighbours": "O at 1.81, 1.84 and 1.85 Å; H at 1.63 Å; nearest metal Zn at 2.79 Å", "from_the_defect_Å": 1.63, "in_the_perfect_film": "O at 1.80, 1.82, 1.86 and 1.86 Å; nearest metal Zn at 2.78 Å", "moved_from_there_Å": 0.1, "initial-state_shift_in_r²SCAN_eV": 0.77, "of_which_the_change_from_the_perfect_film_eV": 0.7, "shift_with_the_hole_eV": {"r²SCAN": 0.54, "LAK": 0.55, "HSE06": 0.56}}], "other_atoms_within_4_Å": {"columns": "the atom (and its neighbours), its distance from the defect in Å, its initial-state shift in r²SCAN, and the change in that from the perfect film, in eV", "rows": ["In 0 (4 O and 1 H, was 5 O) 2.00 0.45 0.66", "Zn 71 (3 O, was 4 O) 2.37 0.55 0.94", "O 106 (In3) 2.63 0.28 0.33", "O 115 (In2Ga) 2.80 0.38 0.26", "O 142 (In2GaZn) 2.88 0.64 0.13", "O 109 (In3Zn) 2.89 0.56 0.23", "O 162 (In2Ga) 2.92 0.27 0.21", "O 91 (InGaZn2) 2.94 0.55 0.08", "O 140 (In2Zn) 3.22 -0.14 0.21", "In 31 (5 O) 3.23 0.26 0.01", "Zn 60 (4 O) 3.23 0.24 0.07", "O 79 (InGaZn) 3.32 0.11 0.33", "In 19 (5 O) 3.51 -0.04 0.14", "O 94 (In2Zn2) 3.59 0.24 0.19", "In 28 (5 O) 3.83 0.42 0.24", "O 81 (InZn3) 3.87 0.06 0.10", "In 14 (6 O) 3.92 0.13 0.02", "In 13 (6 O) 3.96 -0.25 0.14"]}, "initial-state_shifts_in_r²SCAN_of_the_cell's_95_O": {"mean_change_from_the_perfect_film_of_the_11_within_4_Å_eV": 0.22, "greatest_eV": {"here": 0.82, "at_the_same_sites_in_the_perfect_film": 0.78}, "number_over_+0.8_eV": {"here": 1, "at_the_same_sites_in_the_perfect_film": 0}}, "rough_addition_to_the_shifts_beside_the_defect_if_it_were_alone,_with_no_background_or_free_carriers,_as_a_point_charge_in_the_film's_calculated_static_permittivity_eV": 0.2, "mean_seconds_for_one_hole_on_16_vCPUs,_with_the_last_two_starting_from_r²SCAN's_orbitals": {"the start in PBEsol": 176, "r²SCAN": 319, "LAK": 406, "HSE06": 2349}, "run_times": ["r²SCAN ground state, with core levels and field gradients, in VASP, 2 runs (168 atoms): 496 to 968 s each on 16 vCPUs (AMD EPYC).", "single points with a core hole in r²SCAN, then LAK, then HSE06, in VASP, 2 runs (168 atoms): 3,178 to 3,327 s each on 16 vCPUs (AMD EPYC).", "LAK ground state, with core levels and field gradients, in VASP (168 atoms): 1,357 s on 16 vCPUs (AMD EPYC).", "HSE06 ground state, with core levels and field gradients, in VASP (168 atoms): 3,126 s on 16 vCPUs (AMD EPYC)."]}